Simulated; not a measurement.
{"formula": "CaNiIn4", "space_group": "Cmcm", "property": "electric field gradients and quadrupole couplings", "method": {"name": "r²SCAN", "program": "our DFT code", "known_error": "In our tests on 74 crystals, 83 quadrupole couplings of various elements lay typically 10% from the measured ones, and within 25% four times in five, though small ones can be far off."}, "notes": ["The gradients are for atoms at rest. Vzz is the tensor's principal value of largest size. A coupling is the size of eQVzz/h, for the isotope's tabulated quadrupole moment Q (Stone, IAEA, INDC(NDS)-0833, 2021). A site's number counts its element's sites in the structure's order.", "Spin–orbit coupling is left out, which can move the gradients at and beside In. In our tests it moved some heavy elements' by next to nothing, and Bi's in Bi₂Se₃ by over half.", "The gradient at Ni is less sure than the known error says. In our repeats of gradients over 0.3 × 10²¹ V/m² that passed our other checks, our DFT code's and VASP's sizes differed by over a quarter at 17 of 48 sites of Ni and 12 of 44 of Ir, against 4% of all others."], "caution": "Some of these results are doubtful; see the notes after them.", "structure": {"cell": {"a": 4.402, "b": 16.668, "c": 7.317}, "sites": [["Ca", "4c", 0, 0.3755, 0.25], ["Ni", "4c", 0, 0.7264, 0.25], ["In", "4a", 0, 0, 0], ["In", "4c", 0, 0.5728, 0.25], ["In", "8f", 0, 0.188, 0.0484]], "relaxed_in": "r²SCAN", "starting_structure": "a measured one from the Crystallography Open Database"}, "values": {"sites": {"Ca": {"Vzz_1e21_V_per_m2": 1.68, "asymmetry": 0.02, "isotope": "43Ca", "quadrupole_coupling_size_MHz": 1.66, "highest_NQR_line_MHz": 0.355}, "Ni": {"Vzz_1e21_V_per_m2": -1.2, "asymmetry": 0.38, "isotope": "61Ni", "quadrupole_coupling_size_MHz": 4.69, "highest_NQR_line_MHz": 2.4}, "In1": {"Vzz_1e21_V_per_m2": -6.59, "asymmetry": 0.97, "Vzz_axis": "at 72° to its shortest bond (to In)", "isotope": "115In", "quadrupole_coupling_size_MHz": 123, "highest_NQR_line_MHz": 18.9}, "In2": {"Vzz_1e21_V_per_m2": -15.6, "asymmetry": 0.09, "Vzz_axis": "along b (towards a neighbouring Ni)", "isotope": "115In", "quadrupole_coupling_size_MHz": 291, "highest_NQR_line_MHz": 48.4}, "In3": {"Vzz_1e21_V_per_m2": 8.88, "asymmetry": 0.89, "Vzz_axis": "along b", "isotope": "115In", "quadrupole_coupling_size_MHz": 166, "highest_NQR_line_MHz": 25.8}}}, "ground_state": {"method": "r²SCAN", "program": "our DFT code", "energy_above_hull_meV_per_atom": 14, "magnetic_order": "none"}, "notes_on_the_results": {"notes": ["At In1, a coarser mesh of k-points changes the gradient by 5%.", "By Löwdin's projections, In1's p orbital along the axis of Vzz holds 0.75 electrons, and the two across it 0.65 each on average; In2's p orbital along the axis of Vzz holds 0.81 electrons, and the two across it 0.61 each on average; In3's p orbital along the axis of Vzz holds 0.68 electrons, and the two across it 0.79 each on average. These counts move charge from anions to cations, so they compare only between sites with like neighbours, and to about 0.03 electron. In our tests an imbalance of under 0.2 electron followed the gradient poorly.", "At Ca and Ni, a coarser mesh of k-points may change the gradient by up to a quarter, or by 0.04 × 10²¹ V/m² where it is small.", "Where the asymmetry is near 1, Vzz's sign and axis say little."]}, "run_times": {"this_property": ["Our DFT code, r²SCAN single point with electric field gradients, 2 runs (12 atoms): 13 s (360 k-points) and 20 s (756 k-points) on 16 vCPUs (AMD EPYC).", "Our DFT code, r²SCAN single point (12 atoms, 360 k-points): 16 s on 16 vCPUs (AMD EPYC).", "Together these used 13 vCPU-minutes."]}}